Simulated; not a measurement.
{"formula": "Pd2PtSn4", "space_group": "C2/m", "property": "orbital make-up of the electronic states", "method": {"name": "r²SCAN, with Löwdin's projections of the states", "program": "our DFT code", "known_error": "In our tests on 61 crystals, our DFT code and VASP agreed within 0.05 eV on a centre and 1 point on a share nine times in ten, but another choice of orbitals often changes a share by 10 to 60% of itself, and typically moves a centre by 0.1 eV, or by 0.3 for an early metal's d and 0.7 for a metal's p."}, "notes": ["Our DFT code projects the states on free atoms' orbitals, made orthogonal by Löwdin's method, and our own script averages over energy, so counts and shares are approximate.", "A shell's centre is the mean energy of the middle 80% of its filled states, over all its element's atoms, and its marks are the means around their 10% and 90% points. Its count includes its share of the bonds, so a formally empty shell has one too.", "Energies are from the Fermi level, and states are counted down to −12 eV, or −17 for Sn 5s and Sn 5p. A shell may have gaps between its marks, so its centre is a mean and needn't be a level. Weight in a distant band can pull a mark far out, and the centre too.", "Densities of states are of both spins, and are converged to about 5%, except beside narrow peaks and in dips. Those at the Fermi level are averaged over about 0.1 eV, so beside a steep edge they take in its tail.", "The rest of the states lies in shells that aren't named, such as most elements' outer s, or in no orbital, as between the atoms. Most metals' empty p shells aren't projected on, so their neighbours' counts and shares take in part of that weight.", "These states are calculated without spin–orbit coupling, which would split Pt 5d and Sn 5p."], "caution": "The crystal's structure or ground state is in some doubt; see the notes after the results.", "structure": {"cell": {"a": 13.185, "b": 3.81, "c": 6.673, "beta": 117.29}, "sites": [["Pd", "4i", 0.2531, 0, 0.2954], ["Pt", "2a", 0, 0, 0], ["Sn", "4i", 0.0979, 0, 0.4569], ["Sn", "4i", 0.3639, 0, 0.038]], "relaxed_in": "r²SCAN", "starting_structure": "a calculated one from the Alexandria database"}, "values": {"filled_shells": {"Pd 4d": {"electrons_per_atom": 9.3, "centre_eV": -3.58, "lower_mark_eV": -5.1, "upper_mark_eV": -2.3}, "Pt 5d": {"electrons_per_atom": 9.0, "centre_eV": -3.8, "lower_mark_eV": -5.6, "upper_mark_eV": -2.2}, "Sn 5s": {"electrons_per_atom": 1.5, "centre_eV": -7.36, "lower_mark_eV": -9.8, "upper_mark_eV": -2.1}, "Sn 5p": {"electrons_per_atom": 2.5, "centre_eV": -3.34, "lower_mark_eV": -7.2, "upper_mark_eV": -0.7}}, "states_at_the_fermi_level_per_eV_per_atom": 0.37, "mean_states_per_eV_per_atom_in_ranges_from_the_fermi_level": {"−1.5 to 0 eV": 0.41, "−0.3 to 0 eV": 0.33, "0 to 0.3 eV": 0.38, "0 to 1.5 eV": 0.36}, "shares_at_the_fermi_level_percent": {"Sn 5p": 58, "Pd 4d": 15, "Sn 5s": 12, "Pt 5d": 8, "the rest": 7}, "states_at_the_fermi_level_per_eV_per_atom_of_its_element": {"Pd 4d": 0.2, "Pt 5d": 0.2, "Sn 5s": 0.077, "Sn 5p": 0.38}}, "ground_state": {"method": "r²SCAN", "program": "our DFT code", "energy_above_hull_meV_per_atom": 52, "magnetic_order": "none"}, "notes_on_the_results": {"notes": ["Within 1.5 eV of the Fermi level the density of states, per eV and atom and averaged over about 0.1 eV, is highest (0.53) at −1.15 eV. Within 1.5 eV of the Fermi level it is lowest (0.32) at −0.25 eV.", "The remaining notes are on the crystal's structure and ground state.", "Another structure of this formula, one from Alexandria in space group R-3m, lies 28 meV per atom below the crystal."]}, "run_times": {"this_property": ["Our DFT code, r²SCAN single point with density of states (7 atoms, 600 k-points, 3,564-point k-mesh for the density of states): 56 s on 16 vCPUs (AMD EPYC)."]}}